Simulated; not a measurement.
{"formula": "LaLu0.5Rh0.5O3", "space_group": "Pnma", "property": "random alloy", "of": {"alloy": "LaLu1-xRhxO3", "x": 0.5}, "method": {"name": "r²SCAN on a special quasirandom cell of 120 atoms, at 0 K and without the entropy of mixing; the gap is HSE06's without spin–orbit coupling, self-consistent on one k-point, plus what a dense mesh adds in the end members, and with degenerate band edges averaged", "program": "The DFT code, and icet 4.0 for the arrangement", "known_error": "In our tests on 13 compounds of Ru, Rh or Os without moments, to which it gave under 2.3 eV, HSE06's gap was always wider than the measured one, by 0.35 eV on average."}, "notes": ["The distances are means over each shared site's 6 nearest atoms.", "The formation energy is relative to double hcp La, hcp Lu (ferromagnetic in r²SCAN, unlike the real metal; the moments lower that metal by about 25 meV per Lu atom), fcc Rh and O₂ molecules."], "caution": "Some of these results are doubtful; see the notes after them.", "structure": {"cell": {"a": 5.866, "b": 8.117, "c": 5.681}, "sites": [["La", "4c", 0.054, 0.25, 0.4869], [{"Lu": 0.5, "Rh": 0.5}, "4a", 0, 0, 0], ["O", "4c", 0.4646, 0.25, 0.6042], ["O", "8d", 0.2009, 0.5542, 0.6981]], "relaxed_in": "r²SCAN", "starting_structure": "one between the relaxed LaLuO3 and LaRhO3, both begun in the structure of LaLuO3, which is a calculated one from the Materials Project"}, "values": {"band_gap_eV": 2.73, "band_gap_with_spin_orbit_eV": null, "gap_type": null, "bowing_at_this_x_eV": null, "end_members_gaps_in_this_structure_eV": {"LaLuO3": 6.37, "LaRhO3": 2.13}, "mixing_energy_meV_per_atom": 15.9, "interaction_parameter_eV_per_shared_site": 0.318, "formation_energy_eV_per_atom": -3.07, "density_g_per_cm3": 8.0, "volume_Å3_per_atom": 13.52, "volume_above_vegards_law_percent": -0.2, "mean_nearest_neighbour_distances_Å": {"Lu–O": 2.18, "Rh–O": 2.08}}, "ground_state": {"method": "r²SCAN", "program": "dft", "energy_above_hull_meV_per_atom": 16}, "notes_on_the_results": {"notes": ["The valence top has only 31% of its weight at Γ and the conduction bottom has only 36% of its weight at Γ, unlike an end member's, so the gap counts as neither direct nor indirect. It may be narrower in a larger cell.", "The gap with spin–orbit coupling has no value, since the conduction bottom's levels lie 0.08 eV apart in this cell, and the coupling moves them differently. Taken as it stands, the coupling's change of −0.04 eV would give 2.69 eV.", "The bowing has no value, since a band edge is unlike the end members'. Taken as they stand, the gaps would give 6.07 eV.", "The structure is the supercell's average, in LaLuO3's symmetry, and the atoms lie up to 0.24 Å from its sites. A learned potential took the relaxation's first steps, and DFT finished it.", "Another structure of this formula, one built by analogy with a form of La₂MgRhO₆, in space group P2_1/c, lies 3 meV per atom below the crystal, which counts as a tie, and has nearly the same volume."]}, "run_times": {"this_property": ["r²SCAN single point, 2 runs (20 atoms): 12 s (36 k-points, spin-polarised) and 17 s (144 k-points) on 4 vCPUs (AMD EPYC).", "r²SCAN relaxation (20 atoms, 36 k-points, 6 steps): 9 s on 16 vCPUs (AMD EPYC).", "r²SCAN single point with band energies (20 atoms, 36 k-points, bands at 72 k-points): 15 s on 16 vCPUs (AMD EPYC).", "r²SCAN single point with band energies (20 atoms, 36 k-points, bands at 4 k-points): 35 s on 4 vCPUs (Intel Xeon).", "The learned potential PET-MAD, first guess at the structure, which DFT may not use (20 atoms): 13 s on 4 vCPUs (Intel Xeon).", "r²SCAN single point, 7 runs (20 atoms): from 19 s (48 k-points) to 48 s (192 k-points) on 4 vCPUs, summing to 3.8 min.", "r²SCAN relaxation, 2 runs (5 steps): 9 s (20 atoms, 72 k-points) and 1.8 min (120 atoms, 2×2×2 k-mesh) on 16 vCPUs (Intel Xeon).", "r²SCAN relaxation, 2 runs (20 atoms): 20 s (36 k-points, 2 steps) and 26 s (24 k-points, 6 steps) on 4 vCPUs (Intel Xeon).", "r²SCAN single point with band energies, 2 runs: 13 s (20 atoms, 96 k-points, bands at 116 k-points) and 62 s (120 atoms, 1 k-point, bands at 4 k-points) on 16 vCPUs (Intel Xeon).", "r²SCAN single point with band energies, 3 runs (20 atoms): from 11 s (6 k-points, bands at 3 k-points) to 20 s (96 k-points, bands at 5 k-points) on 4 vCPUs (Intel Xeon), summing to 42 s.", "The learned potential PET-MAD, relaxations of the shaken end members, with the choice of their supercell (120 atoms): 52 s on 4 vCPUs (Intel Xeon).", "HSE06 single point with band energies, 4 runs (20 atoms, bands at 3 k-points): from 39 s (24 k-points) to 70 s (6 k-points) on 16 vCPUs (Intel Xeon), summing to 3.5 min.", "icet and the learned potential PET-MAD, search for a special quasirandom structure, and its relaxation to start DFT from (120 atoms): 52 s on 4 vCPUs (Intel Xeon).", "r²SCAN+SOC single point with band energies, 2 runs (20 atoms, 6 k-points, bands at 3 k-points): 30 to 32 s each on 4 vCPUs (Intel Xeon).", "r²SCAN+SOC single point with band energies (120 atoms, 1 k-point, bands at 1 k-point): 2.1 min on 16 vCPUs (Intel Xeon).", "HSE06 single point with unfolded bands (120 atoms, 1 k-point, bands at 3 k-points): 39 min on 16 vCPUs (Intel Xeon).", "Together these used 14 vCPU-hours.", "Its runs, timed or not, include those on its pure end members."]}}